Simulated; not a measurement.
{"formula": "BaPtSn", "space_group": "P2_13", "property": "electron–phonon coupling and superconductivity", "method": {"name": "Harmonic phonons and their coupling to the electrons by linear response in r²SCAN, without spin–orbit coupling, and then the isotropic Eliashberg equations, with an assumed μ* of 0.13, the conventional value (arXiv:cond-mat/9604124), which we take at the phonons' root mean square energy", "program": "dft", "known_error": "In our tests on 39 superconductors it gave 0.3 to 5.5 times the measured transition temperature, and typically 1.3 times, on 20 its λ was typically 1.5 times the value inferred from experiment, and a few metals that hardly superconduct, or don't, got transitions of up to 12 K."}, "notes": ["The mesh of phonons stands for a supercell 12 Å wide. The electrons' smearing of 0.4 eV, with which the phonons were calculated, can hide a weak charge-density wave. For the sums over the Fermi surface, the phonons and their coupling were interpolated onto a much denser mesh.", "Spin–orbit coupling is left out, which may matter with Pt.", "A transition temperature of zero means that none was found down to 0.1 K."], "caution": "Some of these results are doubtful; see the notes after them.", "values": {"electron_phonon_coupling_lambda": 0.18, "lambda_by_the_element_that_moves": {"Ba": 0.07, "Pt": 0.06, "Sn": 0.05}, "three_lowest_branches_share_of_lambda_percent": 16, "most_strongly_coupled_share_of_the_zone_that_gives_half_of_lambda_percent": 40, "superconducting_temperature_K": 0.0, "superconducting_temperature_at_other_mu_star_K": {"0.10": 0, "0.16": 0}, "superconducting_temperature_anisotropic_K": 0.0, "sommerfeld_coefficient_with_phonon_enhancement_mJ_per_K2_per_mol_of_formula_units": 1.7, "states_of_both_spins_at_fermi_level_per_eV_per_atom": 0.2, "plasma_energy_eV": 2.2, "root_mean_square_fermi_speed_1e6_m_per_s": 0.54, "coupling_weighted_logarithmic_mean_phonon_energy_meV": 8.2, "coupling_weighted_root_mean_square_phonon_energy_meV": 11, "lambda_times_mean_square_phonon_energy_meV2": 20, "phonon_energy_below_which_half_of_lambda_lies_meV": 8.7, "highest_phonon_energy_meV": 25}, "structure": {"cell": {"a": 7.15}, "sites": [["Ba", "4a", 0.3458, 0.3458, 0.3458], ["Pt", "4a", 0.081, 0.081, 0.081], ["Sn", "4a", 0.6606, 0.6606, 0.6606]], "relaxed_in": "r²SCAN", "starting_structure": "a calculated one, made by putting other elements into a structure from the Materials Project or the Crystallography Open Database and relaxing it with the learned potential PET-OMat"}, "ground_state": {"method": "r²SCAN", "program": "dft", "energy_above_hull_meV_per_atom": 0, "magnetic_order": "none"}, "notes_on_the_results": {"notes": ["With an eighth of the points on the mesh for the Fermi surface, λ comes out 1% lower. The full mesh's density of states is within 3% of the converged one. The phonons' own mesh wasn't refined. At q = (0.5, 0, 0) and q = (0.5, 0.5, 0.5) in the reciprocal axes of the cell that is given, where a distortion would double the primitive cell, the phonons are merely interpolated, so an instability there could be missed."]}, "run_times": {"this_property": ["r²SCAN single point, 2 runs (12 atoms): 14 s (32 k-points) and 46 s (250 k-points) on 4 vCPUs (Intel Xeon).", "r²SCAN relaxation (12 atoms, 108 k-points, 2 steps): 10 s on 16 vCPUs (Intel Xeon).", "r²SCAN DFPT electron–phonon coupling with its ground state, Boltzmann resistivity and Eliashberg equations (12 atoms, 108 k-points, 4-point q-mesh, 2,048-point fine k- and q-mesh): 21 min on 60 vCPUs (AMD EPYC).", "Together these used 21 vCPU-hours."]}}